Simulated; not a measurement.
{"formula": "NbAs", "space_group": "P-6m2", "property": "pair of antisites", "of": {"defect": "As and Nb on each other's sites", "charge": 0}, "method": {"name": "r²SCAN supercell, relaxed in a fixed cell", "program": "dft", "known_error": "It wasn't checked against measurement; in our tests larger cells changed it by up to 0.52 eV, and may change it by more where the two atoms aren't neighbours or leave their sites."}, "notes": ["Two nearby atoms of unlike elements, from among As and Nb, were exchanged in a supercell of 54 atoms that repeats every 10.3 Å, and all atoms were relaxed in the fixed cell."], "structure": {"cell": {"a": 3.427, "c": 3.461}, "sites": [["Nb", "1a", 0, 0, 0], ["As", "1d", "1/3", "2/3", 0.5]], "relaxed_in": "r²SCAN", "starting_structure": "a calculated one from the Alexandria database"}, "values": {"energy_to_exchange_two_nearby_atoms_eV": 6.13}, "ground_state": {"method": "r²SCAN", "program": "dft", "energy_above_hull_meV_per_atom": 6, "magnetic_order": "none"}, "notes_on_the_results": {"notes": ["The pair is As–Nb (2.63 Å), whose exchange takes 6.13 eV.", "The mean distance to the atoms that were nearest to each site goes from 2.63 to 2.96 Å with Nb on As's site (1 As and 5 Nb, which end at 2.51 to 3.42 Å) and from 2.63 to 2.66 Å with As on Nb's site (1 Nb and 5 As, which end at 2.39 to 3.13 Å). Those atoms are each site's nearest before the swap, and needn't be so afterwards. The distances that shorten by 0.4 Å or more, to under 3.6 Å, are 5 As–Nb from 3.43 to 2.76 Å and 1 As–As from 4.32 to 3.35 Å. In all, 1 As and 1 Nb move by 1.0 to 1.1 Å.", "A learned potential (PET-OMat) gave DFT its first guess, and found no other low minimum by pushing the atoms around this pair, leaving aside any in which it goes back.", "The remaining notes are on the crystal's structure and ground state.", "The crystal lies 6 meV per atom above another structure of this formula, a measured one (COD 1537320) in space group I4_1md."]}, "run_times": {"this_property": ["The learned potential PET-OMat, relaxations of a supercell with an antisite pair (54 atoms, 1 defect position): 40 s on 16 vCPUs (AMD EPYC).", "r²SCAN relaxation in a fixed cell, 2 runs (54 atoms, 3×3×3 k-mesh): 50 s (4 steps) and 64 s (6 steps) on 16 vCPUs (AMD EPYC).", "r²SCAN single point, 3 runs (54 atoms): from 90 s (3×3×3 k-mesh, spin-polarised) to 3.3 min (6×6×6 k-mesh) on 16 vCPUs (AMD EPYC), summing to 6.3 min.", "r²SCAN single point, 2 runs (2 atoms): 5 s (9×9×9 k-mesh) and 11 s (18×18×18 k-mesh) on 4 vCPUs (AMD EPYC).", "Together these used 2.4 vCPU-hours.", "Its runs, timed or not, include those on the perfect crystal."]}}